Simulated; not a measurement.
{"series": "ZrO2 with 2n Gd on cation sites, n Ce on cation sites and n anion vacancies, in a cell of 32 formula units, stress-free", "what_changes": "the number n", "about": "These values are gathered from the members' own records, and the series may have further members that aren't given here. A pair of members is compared in the methods that have both. The methods disagree on it if two put it in opposite orders, each by more than any stated margin, and it's otherwise too close to tell if one is within that margin. Signs are counted likewise. A percentage is null where the mean size is within the margin. Agreement between methods doesn't show that they're right.", "quantities": [{"quantity": "the monoclinic (P2₁/c) phase's energy over the polar phase's, in meV per formula unit", "methods_and_checks": ["DFT, from structures that the learned potential PET-MAD proposed. Each semilocal functional has its own relaxations, and any other method is a single point on those of r²SCAN+rVV10. The nearest checks against measurements follow, for r²SCAN+rVV10. The tetragonal phase's energy over the monoclinic's at 0 K, against the heats of that change in hot HfO2 and ZrO2: 28% too high on 2 values (mark 30%); the change is 98% off. This missed our marks. Whether the dopants with which one lab found a high remanent polarisation (Y, La, Sr, Ba, Nd, Sm and Er) favour polar over monoclinic HfO2, at 6.25%, more than those with a low one (Al, Ga, In, Mg, Co and Ni): 42 of 42 pairs go the right way. This met our marks. The order within either group wasn't tested. Which way HfO2's phases move with more Y, Sr, Ba, Mg or Ce, against experiment: 5 of 6 go the right way. This met our marks. The wrong one is Mg's."], "members": [{"member": "n = 0 (Zr32O64)", "r²SCAN+rVV10": -34.2, "r²SCAN": -50.4, "PBEsol": -52.7, "LDA": -39.5, "HSE06": -62.7, "RPA@r²SCAN": -39.3}, {"member": "n = 1 (Zr29Gd2CeO63)", "r²SCAN+rVV10": -12.9, "r²SCAN": -27.3, "PBEsol": -28.9, "LDA": -15.8, "HSE06": -37.8}, {"member": "n = 2 (Zr26Gd4Ce2O62)", "note": "No value, as the polar phase distorted past our own limits for counting it as that phase, or changed its variant."}], "agreement": {"margin": 2.0, "all methods": {"on_each_member's_sign": {"agree": 2, "disagree": 0}, "on_each_pair's_order": {"agree": 1, "disagree": 0}}, "r²SCAN against r²SCAN+rVV10": {"on_each_member's_sign": {"agree": 2, "disagree": 0}, "on_each_pair's_order": {"agree": 1, "disagree": 0}, "mean_difference": -15.3, "mean_absolute_difference_as_percent_of_the_mean_size": 65.0, "mean_absolute_difference_in_changes_between_members_as_percent_of_their_mean_size": 8.5}, "PBEsol against r²SCAN+rVV10": {"on_each_member's_sign": {"agree": 2, "disagree": 0}, "on_each_pair's_order": {"agree": 1, "disagree": 0}, "mean_difference": -17.2, "mean_absolute_difference_as_percent_of_the_mean_size": 73.2, "mean_absolute_difference_in_changes_between_members_as_percent_of_their_mean_size": 11.7}, "LDA against r²SCAN+rVV10": {"on_each_member's_sign": {"agree": 2, "disagree": 0}, "on_each_pair's_order": {"agree": 1, "disagree": 0}, "mean_difference": -4.1, "mean_absolute_difference_as_percent_of_the_mean_size": 17.4, "mean_absolute_difference_in_changes_between_members_as_percent_of_their_mean_size": 11.3}, "HSE06 against r²SCAN+rVV10": {"on_each_member's_sign": {"agree": 2, "disagree": 0}, "on_each_pair's_order": {"agree": 1, "disagree": 0}, "mean_difference": -26.7, "mean_absolute_difference_as_percent_of_the_mean_size": 113.4, "mean_absolute_difference_in_changes_between_members_as_percent_of_their_mean_size": 16.9}}}, {"quantity": "the tetragonal (P4₂/nmc) phase's energy over the polar phase's, in meV per formula unit", "methods_and_checks": ["DFT, from structures that the learned potential PET-MAD proposed. Each semilocal functional has its own relaxations, and any other method is a single point on those of r²SCAN+rVV10. The nearest checks against measurements follow, for r²SCAN+rVV10. The tetragonal phase's energy over the monoclinic's at 0 K, against the heats of that change in hot HfO2 and ZrO2: 28% too high on 2 values (mark 30%); the change is 98% off. This missed our marks. Whether the dopants with which one lab found a high remanent polarisation (Y, La, Sr, Ba, Nd, Sm and Er) favour polar over monoclinic HfO2, at 6.25%, more than those with a low one (Al, Ga, In, Mg, Co and Ni): 42 of 42 pairs go the right way. This met our marks. The order within either group wasn't tested. Which way HfO2's phases move with more Y, Sr, Ba, Mg or Ce, against experiment: 5 of 6 go the right way. This met our marks. The wrong one is Mg's."], "members": [{"member": "n = 0 (Zr32O64)", "r²SCAN+rVV10": 26.8, "r²SCAN": 30.4, "PBEsol": 26.0, "LDA": 10.1, "HSE06": 31.7, "RPA@r²SCAN": 24.3}, {"member": "n = 1 (Zr29Gd2CeO63)", "r²SCAN+rVV10": -4.8, "r²SCAN": 1.7, "PBEsol": -5.8, "LDA": -24.9, "HSE06": 1.4}, {"member": "n = 2 (Zr26Gd4Ce2O62)", "note": "No value, as the polar phase distorted past our own limits for counting it as that phase, or changed its variant."}], "agreement": {"margin": 2.0, "all methods": {"on_each_member's_sign": {"agree": 1, "disagree": 0, "too_close_to_tell": 1}, "on_each_pair's_order": {"agree": 1, "disagree": 0}}, "r²SCAN against r²SCAN+rVV10": {"on_each_member's_sign": {"agree": 1, "disagree": 0, "too_close_to_tell": 1}, "on_each_pair's_order": {"agree": 1, "disagree": 0}, "mean_difference": 5.05, "mean_absolute_difference_as_percent_of_the_mean_size": 32.0, "mean_absolute_difference_in_changes_between_members_as_percent_of_their_mean_size": 9.2}, "PBEsol against r²SCAN+rVV10": {"on_each_member's_sign": {"agree": 2, "disagree": 0}, "on_each_pair's_order": {"agree": 1, "disagree": 0}, "mean_difference": -0.9, "mean_absolute_difference_as_percent_of_the_mean_size": 5.7, "mean_absolute_difference_in_changes_between_members_as_percent_of_their_mean_size": 0.6}, "LDA against r²SCAN+rVV10": {"on_each_member's_sign": {"agree": 2, "disagree": 0}, "on_each_pair's_order": {"agree": 1, "disagree": 0}, "mean_difference": -18.4, "mean_absolute_difference_as_percent_of_the_mean_size": 116.5, "mean_absolute_difference_in_changes_between_members_as_percent_of_their_mean_size": 10.8}, "HSE06 against r²SCAN+rVV10": {"on_each_member's_sign": {"agree": 1, "disagree": 0, "too_close_to_tell": 1}, "on_each_pair's_order": {"agree": 1, "disagree": 0}, "mean_difference": 5.55, "mean_absolute_difference_as_percent_of_the_mean_size": 35.1, "mean_absolute_difference_in_changes_between_members_as_percent_of_their_mean_size": 4.1}}}, {"quantity": "the polar phase's gap, in eV", "methods_and_checks": ["DFT, from structures that the learned potential PET-MAD proposed. Each semilocal functional has its own relaxations, and any other method is a single point on those of r²SCAN+rVV10. The gap counts a defect's level. The nearest checks against measurements follow. The HSE06 gap, against a film of Hf0.5Zr0.5O2: 6% too high on 1 value (mark 10%). This met our marks."], "members": [{"member": "n = 0 (Zr32O64)", "r²SCAN+rVV10": 4.4, "r²SCAN": 4.4, "PBEsol": 3.87, "LDA": 3.9, "HSE06": 5.52, "G₀W₀@r²SCAN": 5.76}, {"member": "n = 1 (Zr29Gd2CeO63)", "r²SCAN+rVV10": 2.06, "r²SCAN": 2.04, "PBEsol": 1.83, "LDA": 1.86, "HSE06": 3.6}, {"member": "n = 2 (Zr26Gd4Ce2O62)", "note": "No value, as the polar phase distorted past our own limits for counting it as that phase, or changed its variant."}], "agreement": {"margin": 0.03, "all methods": {"on_each_member's_sign": {"agree": 2, "disagree": 0}, "on_each_pair's_order": {"agree": 1, "disagree": 0}}, "r²SCAN against r²SCAN+rVV10": {"on_each_member's_sign": {"agree": 2, "disagree": 0}, "on_each_pair's_order": {"agree": 1, "disagree": 0}, "mean_difference": -0.01, "mean_absolute_difference_as_percent_of_the_mean_size": 0.3, "mean_absolute_difference_in_changes_between_members_as_percent_of_their_mean_size": 0.9}, "PBEsol against r²SCAN+rVV10": {"on_each_member's_sign": {"agree": 2, "disagree": 0}, "on_each_pair's_order": {"agree": 1, "disagree": 0}, "mean_difference": -0.38, "mean_absolute_difference_as_percent_of_the_mean_size": 11.8, "mean_absolute_difference_in_changes_between_members_as_percent_of_their_mean_size": 12.8}, "LDA against r²SCAN+rVV10": {"on_each_member's_sign": {"agree": 2, "disagree": 0}, "on_each_pair's_order": {"agree": 1, "disagree": 0}, "mean_difference": -0.35, "mean_absolute_difference_as_percent_of_the_mean_size": 10.8, "mean_absolute_difference_in_changes_between_members_as_percent_of_their_mean_size": 12.8}, "HSE06 against r²SCAN+rVV10": {"on_each_member's_sign": {"agree": 2, "disagree": 0}, "on_each_pair's_order": {"agree": 1, "disagree": 0}, "mean_difference": 1.33, "mean_absolute_difference_as_percent_of_the_mean_size": 41.2, "mean_absolute_difference_in_changes_between_members_as_percent_of_their_mean_size": 17.9}}}, {"quantity": "the barrier to uniform reversal by the tetragonal structure, in meV per formula unit", "methods_and_checks": ["DFT, from structures that the learned potential PET-MAD proposed. Each semilocal functional has its own relaxations, and any other method is a single point on those of r²SCAN+rVV10. A barrier is its top over the starting state, so it leaves out the larger climb from any lower structure on the way. Barriers have no measured values. The nearest checks against measurements follow, for r²SCAN+rVV10. The steepest slope of a uniform reversal's energy against its polarisation, on the route where it's least, against the coercive fields along c of (111) HfO2 films with Ce, Y or Zr: 7.7 times as large on 5 values (mark 50%). This missed our marks. Films switch by nuclei and moving walls."], "members": [{"member": "n = 0 (Zr32O64)", "r²SCAN+rVV10": 42.2, "r²SCAN": 40.8, "PBEsol": 41.5, "LDA": 39.0, "HSE06": 41.1, "RPA@r²SCAN": 45.6}, {"member": "n = 1 (Zr29Gd2CeO63)", "r²SCAN+rVV10": 31.7, "r²SCAN": 31.6, "PBEsol": 30.2, "LDA": 26.1, "HSE06": 29.8}, {"member": "n = 2 (Zr26Gd4Ce2O62)", "note": "No value, as the polar phase distorted past our own limits for counting it as that phase, or changed its variant."}], "agreement": {"margin": 2.0, "all methods": {"on_each_member's_sign": {"agree": 2, "disagree": 0}, "on_each_pair's_order": {"agree": 1, "disagree": 0}}, "r²SCAN against r²SCAN+rVV10": {"on_each_member's_sign": {"agree": 2, "disagree": 0}, "on_each_pair's_order": {"agree": 1, "disagree": 0}, "mean_difference": -0.75, "mean_absolute_difference_as_percent_of_the_mean_size": 2.0, "mean_absolute_difference_in_changes_between_members_as_percent_of_their_mean_size": 12.4}, "PBEsol against r²SCAN+rVV10": {"on_each_member's_sign": {"agree": 2, "disagree": 0}, "on_each_pair's_order": {"agree": 1, "disagree": 0}, "mean_difference": -1.1, "mean_absolute_difference_as_percent_of_the_mean_size": 3.0, "mean_absolute_difference_in_changes_between_members_as_percent_of_their_mean_size": 7.6}, "LDA against r²SCAN+rVV10": {"on_each_member's_sign": {"agree": 2, "disagree": 0}, "on_each_pair's_order": {"agree": 1, "disagree": 0}, "mean_difference": -4.4, "mean_absolute_difference_as_percent_of_the_mean_size": 11.9, "mean_absolute_difference_in_changes_between_members_as_percent_of_their_mean_size": 22.9}, "HSE06 against r²SCAN+rVV10": {"on_each_member's_sign": {"agree": 2, "disagree": 0}, "on_each_pair's_order": {"agree": 1, "disagree": 0}, "mean_difference": -1.5, "mean_absolute_difference_as_percent_of_the_mean_size": 4.1, "mean_absolute_difference_in_changes_between_members_as_percent_of_their_mean_size": 7.6}}}, {"quantity": "the barrier to uniform reversal across the cation planes, in meV per formula unit", "methods_and_checks": ["DFT, from structures that the learned potential PET-MAD proposed. Each semilocal functional has its own relaxations, and any other method is a single point on those of r²SCAN+rVV10. A barrier is its top over the starting state, so it leaves out the larger climb from any lower structure on the way. Barriers have no measured values. The nearest checks against measurements follow, for r²SCAN+rVV10. The steepest slope of a uniform reversal's energy against its polarisation, on the route where it's least, against the coercive fields along c of (111) HfO2 films with Ce, Y or Zr: 7.7 times as large on 5 values (mark 50%). This missed our marks. Films switch by nuclei and moving walls."], "members": [{"member": "n = 0 (Zr32O64)", "r²SCAN+rVV10": 129.1, "r²SCAN": 142.4, "PBEsol": 134.8, "LDA": 130.7, "HSE06": 163.8, "RPA@r²SCAN": 144.0}, {"member": "n = 1 (Zr29Gd2CeO63)", "r²SCAN+rVV10": 129.4, "r²SCAN": 139.3, "PBEsol": 133.1, "LDA": 133.6, "HSE06": 157.3}, {"member": "n = 2 (Zr26Gd4Ce2O62)", "note": "No value, as the polar phase distorted past our own limits for counting it as that phase, or changed its variant."}], "agreement": {"margin": 2.0, "all methods": {"on_each_member's_sign": {"agree": 2, "disagree": 0}, "on_each_pair's_order": {"agree": 0, "disagree": 1}}, "r²SCAN against r²SCAN+rVV10": {"on_each_member's_sign": {"agree": 2, "disagree": 0}, "on_each_pair's_order": {"agree": 0, "disagree": 0, "too_close_to_tell": 1}, "mean_difference": 11.6, "mean_absolute_difference_as_percent_of_the_mean_size": 9.0, "mean_absolute_difference_in_changes_between_members_as_percent_of_their_mean_size": null}, "PBEsol against r²SCAN+rVV10": {"on_each_member's_sign": {"agree": 2, "disagree": 0}, "on_each_pair's_order": {"agree": 0, "disagree": 0, "too_close_to_tell": 1}, "mean_difference": 4.7, "mean_absolute_difference_as_percent_of_the_mean_size": 3.6, "mean_absolute_difference_in_changes_between_members_as_percent_of_their_mean_size": null}, "LDA against r²SCAN+rVV10": {"on_each_member's_sign": {"agree": 2, "disagree": 0}, "on_each_pair's_order": {"agree": 0, "disagree": 0, "too_close_to_tell": 1}, "mean_difference": 2.9, "mean_absolute_difference_as_percent_of_the_mean_size": 2.2, "mean_absolute_difference_in_changes_between_members_as_percent_of_their_mean_size": null}, "HSE06 against r²SCAN+rVV10": {"on_each_member's_sign": {"agree": 2, "disagree": 0}, "on_each_pair's_order": {"agree": 0, "disagree": 0, "too_close_to_tell": 1}, "mean_difference": 31.3, "mean_absolute_difference_as_percent_of_the_mean_size": 24.2, "mean_absolute_difference_in_changes_between_members_as_percent_of_their_mean_size": null}}}, {"quantity": "the barrier on the lowest free path found, in meV per formula unit", "methods_and_checks": ["DFT, from structures that the learned potential PET-MAD proposed. Each semilocal functional has its own relaxations, and any other method is a single point on those of r²SCAN+rVV10. A barrier is its top over the starting state, so it leaves out the larger climb from any lower structure on the way. On a free path the rows of atoms needn't reverse in step, so its barrier depends on the cell's size. The main method is r²SCAN+rVV10. The other methods have only the saddle that is highest in the main one. Barriers have no measured values. The nearest checks against measurements follow, for r²SCAN+rVV10. The steepest slope of a uniform reversal's energy against its polarisation, on the route where it's least, against the coercive fields along c of (111) HfO2 films with Ce, Y or Zr: 7.7 times as large on 5 values (mark 50%). This missed our marks. Films switch by nuclei and moving walls."], "members": [{"member": "n = 0 (Zr32O64)", "note": "Its rows are in step at its top.", "r²SCAN+rVV10": 42.2, "r²SCAN": 40.8, "PBEsol": 41.6, "LDA": 38.3, "HSE06": 40.9}, {"member": "n = 1 (Zr29Gd2CeO63)", "r²SCAN+rVV10": 27.4, "r²SCAN": 26.3, "PBEsol": 26.3, "LDA": 25.7, "HSE06": 25.2}, {"member": "n = 2 (Zr26Gd4Ce2O62)", "note": "No value, as the polar phase distorted past our own limits for counting it as that phase, or changed its variant."}], "agreement": {"margin": 2.0, "all methods": {"on_each_member's_sign": {"agree": 2, "disagree": 0}, "on_each_pair's_order": {"agree": 1, "disagree": 0}}, "r²SCAN against r²SCAN+rVV10": {"on_each_member's_sign": {"agree": 2, "disagree": 0}, "on_each_pair's_order": {"agree": 1, "disagree": 0}, "mean_difference": -1.25, "mean_absolute_difference_as_percent_of_the_mean_size": 3.6, "mean_absolute_difference_in_changes_between_members_as_percent_of_their_mean_size": 2.0}, "PBEsol against r²SCAN+rVV10": {"on_each_member's_sign": {"agree": 2, "disagree": 0}, "on_each_pair's_order": {"agree": 1, "disagree": 0}, "mean_difference": -0.85, "mean_absolute_difference_as_percent_of_the_mean_size": 2.4, "mean_absolute_difference_in_changes_between_members_as_percent_of_their_mean_size": 3.4}, "LDA against r²SCAN+rVV10": {"on_each_member's_sign": {"agree": 2, "disagree": 0}, "on_each_pair's_order": {"agree": 1, "disagree": 0}, "mean_difference": -2.8, "mean_absolute_difference_as_percent_of_the_mean_size": 8.0, "mean_absolute_difference_in_changes_between_members_as_percent_of_their_mean_size": 14.9}, "HSE06 against r²SCAN+rVV10": {"on_each_member's_sign": {"agree": 2, "disagree": 0}, "on_each_pair's_order": {"agree": 1, "disagree": 0}, "mean_difference": -1.75, "mean_absolute_difference_as_percent_of_the_mean_size": 5.0, "mean_absolute_difference_in_changes_between_members_as_percent_of_their_mean_size": 6.1}}}, {"quantity": "the polarisation that reverses by the tetragonal structure, in μC/cm²", "methods_and_checks": ["DFT, from structures that the learned potential PET-MAD proposed. Each semilocal functional has its own relaxations, and any other method is a single point on those of r²SCAN+rVV10. The nearest checks against measurements follow, for r²SCAN+rVV10. The polarisation by the tetragonal route, against spontaneous ones inferred from Y-doped HfO2 films: 12% off on 3 values (mark 20%). This met our marks. That polarisation, against √3 times the remanent one of (111) HfO2 films with Ce, Y or Zr: 2.1 times as large on 5 values (mark 20%); the changes are 46% off; 2 of 2 go the right way. This missed our marks. A remanent value counts only the part of a film that is polar and switches."], "members": [{"member": "n = 0 (Zr32O64)", "r²SCAN+rVV10": 53.7, "r²SCAN": 51.7, "PBEsol": 54.5, "LDA": 56.4}, {"member": "n = 1 (Zr29Gd2CeO63)", "r²SCAN+rVV10": 44.1, "r²SCAN": 42.8, "PBEsol": 45.0, "LDA": 44.5}, {"member": "n = 2 (Zr26Gd4Ce2O62)", "note": "No value, as the polar phase distorted past our own limits for counting it as that phase, or changed its variant."}], "agreement": {"margin": 0.3, "all methods": {"on_each_member's_sign": {"agree": 2, "disagree": 0}, "on_each_pair's_order": {"agree": 1, "disagree": 0}}, "r²SCAN against r²SCAN+rVV10": {"on_each_member's_sign": {"agree": 2, "disagree": 0}, "on_each_pair's_order": {"agree": 1, "disagree": 0}, "mean_difference": -1.65, "mean_absolute_difference_as_percent_of_the_mean_size": 3.4, "mean_absolute_difference_in_changes_between_members_as_percent_of_their_mean_size": 7.3}, "PBEsol against r²SCAN+rVV10": {"on_each_member's_sign": {"agree": 2, "disagree": 0}, "on_each_pair's_order": {"agree": 1, "disagree": 0}, "mean_difference": 0.85, "mean_absolute_difference_as_percent_of_the_mean_size": 1.7, "mean_absolute_difference_in_changes_between_members_as_percent_of_their_mean_size": 1.0}, "LDA against r²SCAN+rVV10": {"on_each_member's_sign": {"agree": 2, "disagree": 0}, "on_each_pair's_order": {"agree": 1, "disagree": 0}, "mean_difference": 1.55, "mean_absolute_difference_as_percent_of_the_mean_size": 3.2, "mean_absolute_difference_in_changes_between_members_as_percent_of_their_mean_size": 24.0}}}, {"quantity": "the polarisation that reverses across the cation planes, in μC/cm²", "methods_and_checks": ["DFT, from structures that the learned potential PET-MAD proposed. Each semilocal functional has its own relaxations, and any other method is a single point on those of r²SCAN+rVV10. The nearest checks against measurements follow, for r²SCAN+rVV10. The polarisation by the tetragonal route, against spontaneous ones inferred from Y-doped HfO2 films: 12% off on 3 values (mark 20%). This met our marks. That polarisation, against √3 times the remanent one of (111) HfO2 films with Ce, Y or Zr: 2.1 times as large on 5 values (mark 20%); the changes are 46% off; 2 of 2 go the right way. This missed our marks. A remanent value counts only the part of a film that is polar and switches."], "members": [{"member": "n = 0 (Zr32O64)", "r²SCAN+rVV10": 66.5, "r²SCAN": 67.8, "PBEsol": 66.2, "LDA": 66.1}, {"member": "n = 1 (Zr29Gd2CeO63)", "r²SCAN+rVV10": 68.1, "r²SCAN": 69.4, "PBEsol": 68.2, "LDA": 68.6}, {"member": "n = 2 (Zr26Gd4Ce2O62)", "note": "No value, as the polar phase distorted past our own limits for counting it as that phase, or changed its variant."}], "agreement": {"margin": 0.3, "all methods": {"on_each_member's_sign": {"agree": 2, "disagree": 0}, "on_each_pair's_order": {"agree": 1, "disagree": 0}}, "r²SCAN against r²SCAN+rVV10": {"on_each_member's_sign": {"agree": 2, "disagree": 0}, "on_each_pair's_order": {"agree": 1, "disagree": 0}, "mean_difference": 1.3, "mean_absolute_difference_as_percent_of_the_mean_size": 1.9, "mean_absolute_difference_in_changes_between_members_as_percent_of_their_mean_size": 0.0}, "PBEsol against r²SCAN+rVV10": {"on_each_member's_sign": {"agree": 2, "disagree": 0}, "on_each_pair's_order": {"agree": 1, "disagree": 0}, "mean_difference": -0.1, "mean_absolute_difference_as_percent_of_the_mean_size": 0.3, "mean_absolute_difference_in_changes_between_members_as_percent_of_their_mean_size": 25.0}, "LDA against r²SCAN+rVV10": {"on_each_member's_sign": {"agree": 2, "disagree": 0}, "on_each_pair's_order": {"agree": 1, "disagree": 0}, "mean_difference": 0.05, "mean_absolute_difference_as_percent_of_the_mean_size": 0.7, "mean_absolute_difference_in_changes_between_members_as_percent_of_their_mean_size": 56.3}}}]}